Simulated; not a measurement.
{"formula": "HoVO4", "space_group": "I4_1/amd", "property": "the elastic constants, and the bulk, shear and Young's moduli", "method": {"name": "small strains, starting from the crystal as relaxed in PBEsol", "program": "our DFT code", "run_in": "PBEsol", "as_run": ["Our DFT code strained the relaxed crystal, in PBEsol."], "in_general": "The cell is strained slightly along each independent direction, its atoms are relaxed, and the elastic constants are read from the stresses, in the ground state's own method and magnetic order. The moduli are Hill's means for a dense polycrystal at 0 K. They say how a perfect crystal gives at first, and nothing of when it yields or breaks. Our DFT code, VASP or ABINIT gives the forces and stresses, and our own scripts fit the constants to them. Outside our DFT code they also relax the atoms, and they correct VASP's stress for its cutoff.", "caveats": ["Our PAW files hold the 4f electrons of Ho in the core, as those of a trivalent ion, so its 4f moments and levels are left out unless a method treats that shell by name."]}, "notes": ["Our DFT code strained the relaxed crystal, in PBEsol."], "caution": "Some of these results are doubtful; see the notes after them.", "structure": {"origin_choice": 2, "cell": {"a": 7.077, "c": 6.21}, "sites": [["Ho", "4a", 0, 0.75, 0.125], ["V", "4b", 0, 0.25, 0.375], ["O", "16h", 0, 0.0649, 0.1991]], "relaxed_in": "PBEsol", "starting_structure": "a measured one from the Crystallography Open Database"}, "values": {"bulk_modulus_in_GPa": 145, "shear_modulus_in_GPa": 53, "Young's_modulus_in_GPa": 143}, "notes_on_the_results": {"notes": ["Elastic constants in GPa (atoms relaxed under strains of about 1%, x along a and y in the plane of a and b): C₁₁ = 262, C₁₂ = 53.3, C₁₃ = 90.5, C₃₃ = 329, C₄₄ = 47.0, C₆₆ = 18.5.", "A polycrystal, by Hill's mean: bulk modulus 145 GPa, shear modulus 53.4 GPa, Young's modulus 143 GPa, Poisson's ratio 0.34. The crystal is so anisotropic that the mean is only a rough guide, since Reuss's and Voigt's bounds put the shear modulus between 43.0 and 63.8 GPa."]}, "run_times": {"this_calculation": ["Our DFT code, PBEsol relaxation in a fixed cell for the elastic constants, 4 runs (12 atoms, 5×5×5 k-mesh): from 10 s (4 steps) to 26 s (7 steps) on 4 vCPUs (AMD EPYC), summing to 69 s."]}}